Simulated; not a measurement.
{"title": "GeH₄(g) + Cl* → H* + GeH₃Cl(g), at a surface Ge atom on Cl-covered Ge(110)", "sort": "exchange with a surface group", "process": "epitaxy on Ge from the vapour, or its doping, pretreatment or contamination", "equation": "GeH₄(g) + Cl* → H* + GeH₃Cl(g)", "surface": "Cl-covered Ge(110): unreconstructed. Each dangling bond bears Cl. That layer is crowded, so taking an atom from it also relieves strain. The site is a surface Ge atom. In the equation, * marks a group on the surface.", "molecules": ["germane"], "series": [{"series": "exchange with a surface group, as the crystal changes (reaction: GeH₄(g) + Cl* → H* + GeH₃Cl(g); face: (110); cover of the other sites: Cl)", "what_changes": "the crystal", "here": "Ge, at a surface Ge atom"}, {"series": "exchange with a surface group, as the reaction changes (crystal: Ge; face: (110); cover of the other sites: Cl; at a surface Ge atom)", "what_changes": "the reaction", "here": "GeH₄(g) + Cl* → H* + GeH₃Cl(g)"}, {"series": "exchange with a surface group, as the face changes (reaction: GeH₄(g) + Cl* → H* + GeH₃Cl(g); crystal: Ge; cover of the other sites: Cl; at a surface Ge atom)", "what_changes": "the face", "here": "(110)"}], "method": {"slab": "The slab has 5 atomic layers, and was built at the bulk's r²SCAN+rVV10 lattice constants. Its lowest layer is held, as is the underside's ending of H. The top's reconstruction and cover were chosen, and weren't tested against others. For this record DFT relaxed all but the 24 held atoms of the slab's 84 (Ge₆₀H₁₂Cl₁₂), in a periodic cell of 12.00 by 11.31 Å at 90° (1.36 nm²) that is 30 Å high.", "dft": "Plane-wave PAW DFT in our DFT code, with a cutoff of 510 eV (around which the plane waves fade out), a 2×2 mesh of k-points shifted from Γ by 0.5 and 0.5 of a step, Gaussian smearing of 0.02 eV and a dipole correction. Each gas is one molecule in a box, at the same cutoff. Structures were converged on r²SCAN+rVV10's own forces, to 0.03 eV/Å unless a doubt says otherwise, by our optimiser, in which a learned potential only chooses the next point. Each energy is then a single point with a search for lower electronic states, magnetic ones included. The values in HSE06-D3(BJ), rev-vdW-DF2, RPBE and ωB97M-V are such single points on r²SCAN+rVV10's structures, and not those methods' own minima or saddles. RPBE has no dispersion term, so can put a state that dispersion binds, as it does a large adsorbed molecule, far too high. The values on a finer k-mesh are single points on the same structures. VASP 6.6.1 repeated r²SCAN+rVV10's single points, with its own PAW datasets and a cutoff of 600 eV.", "search": "Paths were searched with the potential PET-MAD (PET-MAD-S 1.6, learned from r²SCAN without spin), with D3(BJ) added. From 1 choice of reacting atoms it relaxed 103 poses with the bonds half made, tried to climb from 9 of them to saddles, and drove the bonds from 10 other starts, and found 12 paths, repeats included. One of the lowest paths was then tried in DFT. Each saddle has a negative curvature in DFT, and was followed down on both sides. A lower path, or another reaction altogether, may exist. Any barrier between the gas and the path's start wasn't searched for in DFT.", "clusters": "A value “on a cluster” is the slab's in ωB97M-V, plus the named method's less ωB97M-V's on H13ClGe5, which is cut from each structure around the reacting atoms, with H on its 9 cut bonds. A gas is its own cluster. Those runs are our DFT code's, all-electron and scalar-relativistic, with the functionals in x2c-TZVPPall with added diffuse functions, and with no counterpoise correction. CCSD(T) is on restricted Hartree–Fock orbitals, with a frozen core and frozen natural orbitals, in x2c-TZVPPall, and MP2 adds the step to x2c-QZVPPall with diffuse functions, without extrapolating. Whatever the cluster leaves out, such as most of a molecule's binding by dispersion, stays the hybrid's. As a test of the cut, the change from r²SCAN+rVV10 to ωB97M-V in the barrier differs by 0.09 eV between cluster and slab, or 5% of that value.", "zero_point_terms": "They are harmonic, from the vibrations of 10 atoms at and around the reacting bonds, with all the others held. Each is for r²SCAN+rVV10's own states, and needn't suit a method whose value is between others.", "warnings": "The optimiser's points go through the program's interface for dynamics, which can warn of a trajectory's energy whenever the search jumps to an unrelated structure. A real change of electronic state at a given structure shows against its single point, and is then listed as a doubt."}, "known_errors": ["This sort of step hasn't been checked against measurements. Where 17 of our saddles' energies from the gas were set against experiments, mostly for small molecules on silicon and metals, r²SCAN+rVV10 was off by 0.38 eV on average (70% of their mean size), and too low in 16. On the same structures the error was 0.30 eV (55%) in rev-vdW-DF2, 0.28 eV (51%) in RPBE.", "In 94 random steps of this kind, a second search with two to four times the tries found a path more than 0.1 eV lower, or one with no barrier, in 6, where barriers averaged 1.0 eV. Six slower ones hadn't ended, and neither search can find a mechanism that wasn't among its routes.", "On our structures, mostly of non-metals, VASP's single points repeated 133 of r²SCAN+rVV10's barriers to 0.008 eV on average (1% of their mean size), and 159 reaction energies to 0.012 eV (1%). A finer k-mesh moved such values by under 0.01 eV on average (under 1%), and by 0.17 eV at most.", "Energies are electronic ones, extrapolated to no smearing, with no zero-point, thermal or entropy terms and no spin–orbit coupling. They hold for this slab and coverage, and the slab's size wasn't varied for this case."], "reacting_bonds": {"site_and_mechanism": "the two bonds swap partners", "bonds_to_form": ["H86–Ge8", "Ge85–Cl83"], "bonds_to_break": ["H86–Ge85", "Ge8–Cl83"]}, "outcome": "One saddle was found on the path.", "values": [{"quantity": "barrier", "definition": "The energy of the saddle less that of the path's start.", "eV": {"r²SCAN+rVV10": 1.91, "CCSD(T) on a cluster": 2.13, "HSE06-D3(BJ)": 1.9, "rev-vdW-DF2": 1.75, "RPBE": 2.33, "ωB97M-V": 2.07, "r²SCAN+rVV10 on a finer k-mesh": 1.91, "r²SCAN+rVV10 in VASP": 1.91}, "agreement": "The slab's 4 methods with dispersion span 0.32 eV, or 17% of r²SCAN+rVV10's value.", "zero_point_term_to_add_eV": {"r²SCAN+rVV10": -0.01}}, {"quantity": "saddle's energy from the gas", "definition": "The energy of the saddle less that of the reactants apart. It's negative where the saddle lies below the gas's level.", "eV": {"r²SCAN+rVV10": 1.7, "CCSD(T) on a cluster": 1.91, "HSE06-D3(BJ)": 1.71, "rev-vdW-DF2": 1.47, "RPBE": 2.39, "ωB97M-V": 1.85, "r²SCAN+rVV10 on a finer k-mesh": 1.7, "r²SCAN+rVV10 in VASP": 1.69}, "agreement": "The slab's 4 methods with dispersion agree on the sign, and span 0.38 eV, or 22% of r²SCAN+rVV10's value. RPBE, without dispersion, has the same sign as r²SCAN+rVV10.", "zero_point_term_to_add_eV": {"r²SCAN+rVV10": 0.01}}, {"quantity": "reverse barrier", "definition": "The energy of the saddle less that of the path's end.", "eV": null, "withheld_because": ["The path's end lies far above the products apart, with the same bonds, so it's a strained form, and not the product at rest."]}, {"quantity": "largest rise", "definition": "Each method's own largest rise from one state to a later one, between the reactants and the products, among the states that it calculated. In r²SCAN+rVV10 it's from the path's start to the saddle.", "eV": {"r²SCAN+rVV10": 1.91, "CCSD(T) on a cluster": 2.13, "HSE06-D3(BJ)": 1.9, "rev-vdW-DF2": 1.75, "RPBE": 2.39, "ωB97M-V": 2.07, "r²SCAN+rVV10 on a finer k-mesh": 1.91, "r²SCAN+rVV10 in VASP": 1.91}, "agreement": "The slab's 4 methods with dispersion span 0.32 eV, or 17% of r²SCAN+rVV10's value.", "zero_point_term_to_add_eV": {"r²SCAN+rVV10": -0.01}}, {"quantity": "adsorption energy", "definition": "The energy of the path's start less that of the reactants apart. It's negative where the gas binds, before it reacts. Only places near the reacting sites were searched.", "eV": {"r²SCAN+rVV10": -0.21, "CCSD(T) on a cluster": -0.22, "HSE06-D3(BJ)": -0.18, "rev-vdW-DF2": -0.28, "RPBE": 0.06, "ωB97M-V": -0.22, "r²SCAN+rVV10 on a finer k-mesh": -0.21, "r²SCAN+rVV10 in VASP": -0.22}, "agreement": "The slab's 4 methods with dispersion agree on the sign, and span 0.10 eV, or 48% of r²SCAN+rVV10's value. RPBE, without dispersion, has the opposite sign to r²SCAN+rVV10.", "zero_point_term_to_add_eV": {"r²SCAN+rVV10": 0.02}}, {"quantity": "reaction energy", "definition": "The energy of the products apart less that of the reactants apart. It's negative where the step releases energy. The surface after was relaxed from this path's end, and may not be in its lowest form.", "eV": {"r²SCAN+rVV10": -0.35, "CCSD(T) on a cluster": -0.37, "HSE06-D3(BJ)": -0.33, "rev-vdW-DF2": -0.4, "RPBE": -0.73, "ωB97M-V": -0.37, "r²SCAN+rVV10 on a finer k-mesh": -0.35, "r²SCAN+rVV10 in VASP": -0.36}, "agreement": "The slab's 4 methods with dispersion agree on the sign, and span 0.07 eV, or 20% of r²SCAN+rVV10's value. RPBE, without dispersion, has the same sign as r²SCAN+rVV10.", "zero_point_term_to_add_eV": {"r²SCAN+rVV10": 0.02}}, {"quantity": "reaction energy before anything leaves", "definition": "The energy of the path's end less that of the reactants apart.", "eV": null, "withheld_because": ["The path's end lies far above the products apart, with the same bonds, so it's a strained form, and not the product at rest."]}, {"quantity": "desorption energy of what leaves", "definition": "The energy of the products apart less that of the path's end. It includes the surface's relaxation afterwards, and no barrier to it was searched for.", "eV": null, "withheld_because": ["The path's end lies far above the products apart, with the same bonds, so it's a strained form, and not the product at rest."]}], "rate_constants": {"about": "log₁₀ of rates in s⁻¹ over one saddle at one site, by harmonic transition-state theory. Each takes its method's energies, and r²SCAN+rVV10's quantum vibrations of the atoms that the zero-point terms cover, with those under 50 cm⁻¹ raised to that. The spread is that of the methods with dispersion. It isn't the whole error, since tunnelling, other paths, anharmonic motion and the other atoms' entropy are left out. None is given where a barrier is too low for the theory, or from a molecule that the method binds by under 3kT. They haven't been checked against measurements, and aren't rates of growth or etching.", "tables": [{"of": "From the gas over the saddle. It's for a free site and an ideal gas at 1 Torr, and holds while adsorbed molecules mostly desorb again. None is given where they would mostly fill the site.", "rates": [{"celsius": 300, "log10_per_second": {"r²SCAN+rVV10": -12.7, "CCSD(T) on a cluster": -14.6, "HSE06-D3(BJ)": -12.8, "rev-vdW-DF2": -10.7, "RPBE": -18.8, "ωB97M-V": -14.0}, "spread_in_decades": 3.9}, {"celsius": 400, "log10_per_second": {"r²SCAN+rVV10": -10.4, "CCSD(T) on a cluster": -12.0, "HSE06-D3(BJ)": -10.5, "rev-vdW-DF2": -8.6, "RPBE": -15.6, "ωB97M-V": -11.5}, "spread_in_decades": 3.4}, {"celsius": 500, "log10_per_second": {"r²SCAN+rVV10": -8.7, "CCSD(T) on a cluster": -10.0, "HSE06-D3(BJ)": -8.7, "rev-vdW-DF2": -7.1, "RPBE": -13.1, "ωB97M-V": -9.6}, "spread_in_decades": 2.9}]}, {"of": "From the path's start over the saddle. The molecule can desorb instead, so this doesn't rank gases by how readily they react.", "rates": [{"celsius": 300, "log10_per_second": {"r²SCAN+rVV10": -5.8, "CCSD(T) on a cluster": -7.7, "HSE06-D3(BJ)": -5.7, "rev-vdW-DF2": -4.3, "RPBE": null, "ωB97M-V": -7.1}, "spread_in_decades": 3.4}, {"celsius": 400, "log10_per_second": {"r²SCAN+rVV10": -3.4, "CCSD(T) on a cluster": -5.0, "HSE06-D3(BJ)": null, "rev-vdW-DF2": -2.1, "RPBE": null, "ωB97M-V": -4.5}}, {"celsius": 500, "log10_per_second": {"r²SCAN+rVV10": null, "CCSD(T) on a cluster": null, "HSE06-D3(BJ)": null, "rev-vdW-DF2": -0.4, "RPBE": null, "ωB97M-V": null}}]}]}, "states": {"about": "All of these are r²SCAN+rVV10's, unless a key names another method. An atom's number is its place in the cell, and a bonded neighbour is any atom within about 1.3 times the sum of the covalent radii, which at a saddle can be a mere contact. Energies count from the surface before the step, with any arriving gas far away. An imaginary wavenumber is from DFT's curvature along a direction that the optimiser's model gave, so its size is a lower limit. Stiff vibrations are the harmonic ones above 1300 cm⁻¹, of the atoms around the reacting bonds alone. Bader's charges are left out where their basins were doubtful, and on a slab with covalent bonds between like atoms, where their signs can mislead. Löwdin's are on another scale, and are too positive by the electrons that their orbitals miss, as their mean shows. A slab's gap and edges are those of the whole thin slab at its k-points, surface states and underside included, so they aren't the material's own. Those points omit Γ, so they can overstate even the slab's gap, and serve only to compare states. Where a molecule has no bound empty level, its LUMO is a state of its box. The dipole is the whole cell's, and is positive where its positive end is on top.", "in_order": [{"state": "the surface before the step", "is": "a minimum", "lengths_Å": {"Ge8–Cl83": 2.14}, "bonded_neighbours_Å": {"Ge8": "Cl83 2.14, Ge5 2.41, Ge4 2.41, Ge20 2.43", "Cl83": "Ge8 2.14"}, "loewdin_charges_e": {"Ge8": 0.3, "Cl83": -0.18, "mean of all atoms": 0.03}, "gap_eV": {"r²SCAN+rVV10": 1.99, "HSE06-D3(BJ)": 2.4}, "band_edges_from_the_vacuum_eV": {"r²SCAN+rVV10": {"highest_filled": -6.7, "lowest_empty": -4.71}, "HSE06-D3(BJ)": {"highest_filled": -6.96, "lowest_empty": -4.56}}, "dipole_e_Å": -1.37}, {"state": "the arriving gas", "is": "a molecule of GeH₄", "lengths_Å": {"H86–Ge85": 1.52}, "stiff_vibrations_per_cm": [2165, 2175, 2176, 2176], "bonded_neighbours_Å": {"Ge85": "H86 1.52, H89 1.52, H88 1.52, H87 1.52", "H86": "Ge85 1.52"}, "loewdin_charges_e": {"Ge85": 0.39, "H86": -0.04, "mean of all atoms": 0.04}, "homo_lumo_gap_eV": {"r²SCAN+rVV10": 8.5, "HSE06-D3(BJ)": 8.66}}, {"state": "the path's start", "is": "a minimum", "energy_eV": -0.21, "lengths_Å": {"H86–Ge8": 4.81, "Ge85–Cl83": 3.57, "H86–Ge85": 1.52, "Ge8–Cl83": 2.14}, "stiff_vibrations_per_cm": [2155, 2167, 2170, 2174], "bonded_neighbours_Å": {"Ge8": "Cl83 2.14, Ge20 2.40, Ge5 2.41, Ge4 2.41", "Cl83": "Ge8 2.14", "Ge85": "H87 1.52, H86 1.52, H88 1.52, H89 1.52", "H86": "Ge85 1.52"}, "loewdin_charges_e": {"Ge8": 0.28, "Cl83": -0.18, "Ge85": 0.37, "H86": -0.04, "mean of all atoms": 0.03}, "gap_eV": {"r²SCAN+rVV10": 1.91, "HSE06-D3(BJ)": 2.31}, "dipole_e_Å": -1.39}, {"state": "the saddle", "is": "a saddle", "energy_eV": 1.7, "lengths_Å": {"H86–Ge8": 1.68, "Ge85–Cl83": 2.51, "H86–Ge85": 1.91, "Ge8–Cl83": 2.4}, "angles_deg": {"Ge85–H86–Ge8": 136, "Cl83–Ge8–H86": 72, "H86–Ge85–Cl83": 67, "Ge8–Cl83–Ge85": 85}, "imaginary_wavenumber_per_cm": 327, "stiff_vibrations_per_cm": [1462, 2139, 2150, 2211], "bonded_neighbours_Å": {"Ge8": "H86 1.68, Cl83 2.40, Ge5 2.42, Ge4 2.42, Ge20 2.51", "Cl83": "Ge8 2.40, Ge85 2.51", "Ge85": "H87 1.51, H88 1.52, H89 1.52, H86 1.91, Cl83 2.51", "H86": "Ge8 1.68, Ge85 1.91"}, "loewdin_charges_e": {"Ge8": 0.27, "Cl83": -0.21, "Ge85": 0.59, "H86": -0.1, "mean of all atoms": 0.03}, "gap_eV": {"r²SCAN+rVV10": 1.74, "HSE06-D3(BJ)": 2.15}, "dipole_e_Å": -0.96}, {"state": "the path's end", "is": "a minimum", "energy_eV": 0.82, "lengths_Å": {"H86–Ge8": 1.51, "Ge85–Cl83": 2.2, "H86–Ge85": 2.89, "Ge8–Cl83": 3.22}, "stiff_vibrations_per_cm": [2179, 2205, 2213, 2221], "bonded_neighbours_Å": {"Ge8": "H86 1.51, Ge4 2.39, Ge5 2.39, Ge20 2.42", "Cl83": "Ge85 2.20", "Ge85": "H89 1.51, H87 1.52, H88 1.52, Cl83 2.20", "H86": "Ge8 1.51"}, "loewdin_charges_e": {"Ge8": 0.1, "Cl83": -0.24, "Ge85": 0.61, "H86": 0.0, "mean of all atoms": 0.03}, "gap_eV": {"r²SCAN+rVV10": 1.78, "HSE06-D3(BJ)": 2.19}, "dipole_e_Å": -0.9}, {"state": "the surface after the step", "is": "a minimum", "lengths_Å": {"H86–Ge8": 1.52}, "stiff_vibrations_per_cm": [2156], "bonded_neighbours_Å": {"Ge8": "H86 1.52, Ge4 2.40, Ge5 2.40, Ge20 2.41", "H86": "Ge8 1.52"}, "loewdin_charges_e": {"Ge8": 0.11, "H86": 0.03, "mean of all atoms": 0.03}, "gap_eV": {"r²SCAN+rVV10": 1.98, "HSE06-D3(BJ)": 2.38}, "band_edges_from_the_vacuum_eV": {"r²SCAN+rVV10": {"highest_filled": -6.63, "lowest_empty": -4.65}, "HSE06-D3(BJ)": {"highest_filled": -6.87, "lowest_empty": -4.49}}, "dipole_e_Å": -1.31}, {"state": "the leaving gas", "is": "a molecule of GeH₃Cl", "lengths_Å": {"Ge85–Cl83": 2.15}, "stiff_vibrations_per_cm": [2168, 2184, 2184], "bonded_neighbours_Å": {"Cl83": "Ge85 2.15", "Ge85": "H88 1.52, H89 1.52, H87 1.52, Cl83 2.15"}, "loewdin_charges_e": {"Cl83": -0.29, "Ge85": 0.65, "mean of all atoms": 0.05}, "homo_lumo_gap_eV": {"r²SCAN+rVV10": 6.64, "HSE06-D3(BJ)": 7.32}}]}, "structures": {"about": "Positions in Å of the reacting groups and the atoms that hold them, with the vacuum along +z. The slab is periodic in its plane, so two bonded atoms may be printed a cell apart. The minima and saddles are r²SCAN+rVV10's.", "the path's start": "Ge4 2.00 4.32 15.23; Ge5 6.00 4.32 15.23; Ge8 4.00 5.65 15.05; Ge20 4.00 7.09 13.13; Cl83 4.02 6.92 16.77; Ge85 3.22 6.54 20.23; H86 4.05 5.32 19.85; H87 1.89 6.49 19.51; H88 2.99 6.54 21.73; H89 3.98 7.80 19.83", "the saddle": "Ge4 1.96 4.28 15.21; Ge5 6.02 4.27 15.21; Ge8 4.00 5.59 15.36; Ge20 4.00 6.99 13.27; Cl83 4.09 7.78 16.34; Ge85 3.91 6.57 18.53; H86 3.97 5.40 17.02; H87 2.43 6.27 18.66; H88 4.91 5.54 19.05; H89 4.28 7.95 19.08", "the path's end": "Ge4 1.99 4.20 15.13; Ge5 6.01 4.20 15.13; Ge8 4.00 5.48 15.10; Ge20 4.00 7.11 13.30; Cl83 4.00 8.31 16.64; Ge85 4.01 7.76 18.77; H86 3.99 5.92 16.55; H87 2.72 6.97 18.94; H88 5.26 6.93 18.92; H89 4.03 9.09 19.50"}, "run_times": ["relaxations with the learned potential PET-MAD and D3(BJ) (84 atoms): 39 s on 8 vCPUs (AMD EPYC).", "search for the step's paths with the learned potential PET-MAD and D3(BJ) (89 atoms): 1,042 s on 16 vCPUs (AMD EPYC).", "r²SCAN+rVV10 relaxation in our DFT code, with the learned potential PET-MAD choosing the steps, 5 runs (84 to 89 atoms): 69 to 217 s each on 16 vCPUs (AMD EPYC).", "r²SCAN+rVV10 single point in our DFT code, with a search for lower electronic states, 8 runs (84 to 89 atoms): 148 to 324 s each on 16 vCPUs (AMD EPYC, Intel Xeon).", "r²SCAN+rVV10 relaxation of a molecule in our DFT code, with the learned potential PET-MAD choosing the steps, 2 runs (5 atoms): 18 to 55 s each on 8 vCPUs (AMD EPYC, Intel Xeon).", "r²SCAN+rVV10 single point of a molecule in our DFT code, with a search for lower electronic states, 4 runs (5 atoms): 19 to 33 s each on 8 vCPUs (AMD EPYC).", "r²SCAN+rVV10 search for saddles and their ends in our DFT code, with the learned potential PET-MAD choosing the steps (89 atoms): 669 s on 16 vCPUs (AMD EPYC).", "rev-vdW-DF2 single point of a molecule in our DFT code, with a search for lower electronic states, 2 runs (5 atoms): 11 to 25 s each on 8 vCPUs (AMD EPYC).", "RPBE single point of a molecule in our DFT code, with a search for lower electronic states, 2 runs (5 atoms): 6 to 16 s each on 8 vCPUs (AMD EPYC).", "HSE06-D3(BJ) single point of a molecule in our DFT code, with a search for lower electronic states, 2 runs (5 atoms): 16 to 55 s each on 8 vCPUs (AMD EPYC, Intel Xeon).", "ωB97M-V single point of a molecule in our DFT code, with a search for lower electronic states, 2 runs (5 atoms): 36 to 65 s each on 8 vCPUs (AMD EPYC).", "rev-vdW-DF2 single point in our DFT code, with a search for lower electronic states (84 atoms): 93 s on 16 vCPUs (AMD EPYC).", "RPBE single point in our DFT code, with a search for lower electronic states (84 atoms): 94 s on 16 vCPUs (AMD EPYC).", "HSE06-D3(BJ) single point in our DFT code, with a search for lower electronic states (84 atoms): 21 s on one H200.", "ωB97M-V single point in our DFT code, with a search for lower electronic states (84 atoms): 66 s on one H200.", "r²SCAN+rVV10 single point in our DFT code, with a search for lower electronic states (84 atoms): 191 s on 32 vCPUs (AMD EPYC).", "rev-vdW-DF2 single points on 4 structures in our DFT code, with a search for lower electronic states (89 atoms): 353 s on 16 vCPUs (AMD EPYC).", "RPBE single points on 4 structures in our DFT code, with a search for lower electronic states (89 atoms): 344 s on 16 vCPUs (AMD EPYC).", "HSE06-D3(BJ) single points on 4 structures in our DFT code, with a search for lower electronic states (89 atoms): 85 s on one H200.", "ωB97M-V single points on 4 structures in our DFT code, with a search for lower electronic states (89 atoms): 284 s on one H200.", "r²SCAN+rVV10 single points on 4 structures in our DFT code, with a search for lower electronic states (89 atoms): 726 s on 32 vCPUs (AMD EPYC).", "r²SCAN+rVV10 force constants by finite differences in our DFT code, 5 runs (84 to 89 atoms): 479 to 1,243 s each on 16 vCPUs (AMD EPYC).", "r²SCAN+rVV10 force constants by finite differences in our DFT code, 2 runs (5 atoms): 53 to 133 s each on 8 vCPUs (AMD EPYC).", "single points of a molecule or a capped cluster in HSE06-D3(BJ), ωB97M-V, r²SCAN+rVV10, in a triple-zeta basis, in our DFT code, 7 runs (5 to 19 atoms): 4 to 23 s each on 8 vCPUs (AMD EPYC).", "CCSD(T) of a molecule or a capped cluster in a triple-zeta basis, with MP2 in a quadruple-zeta one, in our DFT code, 2 runs (14 atoms): 50 to 51 s each on 16 vCPUs (AMD EPYC).", "CCSD(T) of a molecule or a capped cluster in a triple-zeta basis, with MP2 in a quadruple-zeta one, in our DFT code, 2 runs (5 atoms): 5 to 6 s each on 8 vCPUs (AMD EPYC).", "CCSD(T) of a molecule or a capped cluster in a triple-zeta basis, with MP2 in a quadruple-zeta one, in our DFT code, 3 runs (19 atoms): 172 to 224 s each on 32 vCPUs (Intel Xeon)."]}